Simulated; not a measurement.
{"formula": "Hf2FeIr2CuGa2", "space_group": "P-4m2", "property": "altermagnetism and spin splitting", "method": {"name": "r²SCAN", "program": "dft", "known_error": "Its classing of a given order agreed with a second analysis for all 137 antiferromagnets in our tests, so it is as sure as the calculated order and structure."}, "notes": ["In the calculated order, spins are opposed in all of the Fe–Fe pairs at 4.39 Å and in none at 6.21 Å. The real crystal's pattern can be another.", "The values leave out spin–orbit coupling.", "The remaining notes are on the crystal's structure and ground state.", "r²SCAN puts the magnetic metals Cr, Fe and Co too low in energy beside many of their compounds, so one that has been made can seem unstable, most of all where that element is among its competing phases.", "r²SCAN can give a metal moments that are too large, or that the real one lacks, and can choose the wrong order."], "values": {"is_altermagnet": false, "largest_spin_moment_within_a_sphere_μB": 2.3}, "structure": {"cell": {"a": 4.394, "c": 6.267}, "sites": [["Hf", "2g", 0, 0.5, 0.2481], ["Fe", "1a", 0, 0, 0], ["Ir", "1b", 0.5, 0.5, 0], ["Ir", "1d", 0, 0, 0.5], ["Cu", "1c", 0.5, 0.5, 0.5], ["Ga", "2g", 0, 0.5, 0.755]], "relaxed_in": "r²SCAN", "starting_structure": "a calculated one from the Open Quantum Materials Database"}, "ground_state": {"method": "r²SCAN", "program": "dft", "energy_above_hull_meV_per_atom": 117, "magnetic_order": "antiferromagnetic"}, "notes_on_the_results": {"notes": ["It isn't an altermagnet, since a translation takes one spin's atoms to the other's, which makes the two spins' bands the same at every k-point. None of the orders that were searched is one."]}}